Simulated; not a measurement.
{"formula": "CsHgInF6", "space_group": "Imma", "property": "spin–orbit splittings at the band edges", "method": {"name": "r²SCAN with spin–orbit coupling", "program": "dft", "known_error": "In our tests on 11 semiconductors with no atom heavier than tellurium, r²SCAN's split-off energies were typically 5% under the measured ones (in Carrier and Wei, arXiv:cond-mat/0403409), while its gaps are usually too narrow, and its spin splittings have had only one test against measurement (Sakano et al., arXiv:1205.3005)."}, "notes": ["The bands, and so the gap, were made self-consistent with spin–orbit coupling, with no atom moved.", "The crystal has an inversion, which with time reversal keeps every level twofold, so no band's spins are split.", "The remaining notes are on the crystal's structure and ground state.", "The gap of a halide in r²SCAN is typically 25 to 35% too narrow, by our tests.", "With spin–orbit coupling a gap in r²SCAN is usually too narrow, so it needn't be nearer the real one than the gap without."], "structure": {"cell": {"a": 7.642, "b": 8.204, "c": 11.109}, "sites": [["Cs", "4e", 0, 0.25, 0.6362], ["Hg", "4c", 0.25, 0.25, 0.25], ["In", "4a", 0, 0, 0], ["F", "4e", 0, 0.25, 0.3502], ["F", "4e", 0, 0.25, 0.9688], ["F", "16j", 0.1917, 0.0188, 0.1297]], "relaxed_in": "r²SCAN", "starting_structure": "a calculated one from the Alexandria database"}, "values": {"r²SCAN_gap_without_the_coupling_eV": 2.69, "r²SCAN_gap_with_the_coupling_eV": 2.57, "valence_top_at": "Γ", "conduction_bottom_at": "Γ", "valence_spin_splitting_meV": 0, "valence_spin_splitting_coefficient_α_eV_Å": 0, "conduction_spin_splitting_meV": 0, "conduction_spin_splitting_coefficient_α_eV_Å": 0}, "ground_state": {"method": "r²SCAN", "program": "dft", "energy_above_hull_meV_per_atom": 27, "magnetic_order": "none"}, "notes_on_the_results": {"notes": ["Without the coupling, neither edge is a threefold level that lies clear of the other bands, so no split-off energy is given."]}, "run_times": {"this_property": ["r²SCAN+SOC single point with band energies (18 atoms, 3×3×3 k-mesh, with a search for the band edges over many further k-points): 22 s on 16 vCPUs (Intel Xeon)."]}}